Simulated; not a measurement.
{"formula": "Fe2BP3O12", "space_group": "P6_3/m", "property": "formation and cohesive energy", "units": {"formation energy": "eV per atom", "cohesive energy": "eV per atom"}, "notes": ["The measured volume is a single paper's, mostly at room temperature, and other papers' can differ from it by 1 or 2%.", "These energies are for 0 K, without zero-point motion, and without spin–orbit coupling unless their method names it.", "The starting structure is a measured one from the Crystallography Open Database, with 36 atoms in the primitive cell.", "The ground states with a U are in r²SCAN+U (U = 2.5 eV on Fe) and PBE+U (U = 3.5 eV on Fe).", "Each ground state has the lowest of a few collinear magnetic orders, which needn't be the real crystal's.", "A method without structure_from relaxed the crystal itself. Its time sums all of its runs on this crystal, with any search of magnetic orders. A method with structure_from starts from that ground state, whose runs its time leaves out, and so does one with relaxed_again_from, which then relaxes the crystal by its own method. Runs on elements and free atoms, which many crystals share, are mostly left out too. Machines differ, so like runs' times can differ severalfold. K-points are counted before symmetry."], "calculated": {"the local density approximation": [{"method": "LDA", "program": "our DFT code", "notes": ["Its PAW files were made for PBE, and in tests two programs' LDA formation energies typically differed by 0.01 eV per atom, and by 0.02 in oxides."], "values": {"formation energy": -2.216}, "volume_above_measured_percent": -3.0, "magnetic_order": "antiferromagnetic", "vCPU_hours": 3.2, "longest_run": "Our DFT code, LDA single point with band energies (36 atoms, 5×5×5 k-mesh, bands at 82 k-points, spin-polarised): 2.3 min on 16 vCPUs (Intel Xeon)", "notes_on_the_results": {"notes": ["Its formation energy is from hcp Fe (space group P6_3/mmc; LDA puts this form 160 meV per atom lower than bcc Fe), α-rhombohedral B (space group R-3m), black P (space group Cmce; measured enthalpies usually start from red P or else from white P, which lies higher) and O₂ molecules."]}}], "GGAs": [{"method": "BLYP", "program": "our DFT code", "values": {"formation energy": -2.0}, "volume_above_measured_percent": 8.1, "magnetic_order": "antiferromagnetic", "vCPU_hours": 2.4, "longest_run": "Our DFT code, BLYP relaxation (36 atoms, 4×4×4 k-mesh, spin-polarised, 8 steps): 92 s on 16 vCPUs (Intel Xeon)"}, {"method": "PBE", "program": "VASP 6.6.1", "values": {"formation energy": -1.958}, "volume_above_measured_percent": 4.7, "magnetic_order": "antiferromagnetic"}, {"method": "PBE", "program": "our DFT code", "values": {"formation energy": -1.953}, "volume_above_measured_percent": 4.9, "magnetic_order": "antiferromagnetic", "vCPU_hours": 1.9, "longest_run": "Our DFT code, PBE single point (36 atoms, 6×6×6 k-mesh, spin-polarised): 84 s on 16 vCPUs (Intel Xeon)"}, {"method": "PBEsol", "program": "our DFT code", "values": {"formation energy": -2.01}, "volume_above_measured_percent": 1.0, "magnetic_order": "antiferromagnetic", "vCPU_hours": 1.8, "longest_run": "Our DFT code, PBEsol single point (36 atoms, 5×5×5 k-mesh, spin-polarised): 49 s on 16 vCPUs (Intel Xeon)", "notes_on_the_results": {"notes": ["Its formation energy is from hcp Fe (space group P6_3/mmc, antiferromagnetic in PBEsol, unlike the real metal; PBEsol puts this form 37 meV per atom lower than bcc Fe), α-rhombohedral B (space group R-3m), black P (space group Cmce; measured enthalpies usually start from red P or else from white P, which lies higher) and O₂ molecules."]}}, {"method": "PBEsol", "program": "VASP 6.6.1", "values": {"formation energy": -2.016}, "volume_above_measured_percent": 1.1, "magnetic_order": "antiferromagnetic", "notes_on_the_results": {"notes": ["Its formation energy is from hcp Fe (space group P6_3/mmc, antiferromagnetic in PBEsol, unlike the real metal; PBEsol puts this form 36 meV per atom lower than bcc Fe), α-rhombohedral B (space group R-3m), black P (space group Cmce; measured enthalpies usually start from red P or else from white P, which lies higher) and O₂ molecules."]}}, {"method": "revPBE", "program": "our DFT code", "values": {"formation energy": -1.827}, "volume_above_measured_percent": 8.1, "magnetic_order": "antiferromagnetic", "vCPU_hours": 1.8, "longest_run": "Our DFT code, revPBE single point (36 atoms, 36 k-points, spin-polarised, light settings): 45 s on 4 vCPUs (AMD EPYC)"}, {"method": "RPBE", "program": "our DFT code", "values": {"formation energy": -1.825}, "volume_above_measured_percent": 8.9, "magnetic_order": "antiferromagnetic", "vCPU_hours": 2.0, "longest_run": "Our DFT code, RPBE single point with band energies (36 atoms, 5×5×5 k-mesh, bands at 52 k-points, spin-polarised): 2.6 min on 16 vCPUs (Intel Xeon)"}], "GGAs with dispersion forces": [{"method": "BEEF-vdW", "program": "VASP 6.6.1", "values": {"formation energy": -1.973}, "volume_above_measured_percent": 4.7, "magnetic_order": "antiferromagnetic"}, {"method": "optB88-vdW", "program": "VASP 6.6.1", "values": {"formation energy": -2.11}, "volume_above_measured_percent": 1.0, "magnetic_order": "antiferromagnetic"}, {"method": "PBE+D3", "program": "our DFT code", "caution": "Some of these results are doubtful; see the notes after them.", "values": {"formation energy": -1.97}, "volume_above_measured_percent": 1.8, "magnetic_order": "antiferromagnetic", "vCPU_hours": 1.7, "longest_run": "Our DFT code, PBE+D3 single point (72 atoms, 32 k-points, spin-polarised, light settings): 55 s on 16 vCPUs (Intel Xeon)", "notes_on_the_results": {"notes": ["D3's coefficients change steeply with this crystal's size, which may have given it a false cell, energy, modulus or magnetic order."]}}, {"method": "rev-vdW-DF2", "program": "VASP 6.6.1", "values": {"formation energy": -2.049}, "volume_above_measured_percent": 1.0, "magnetic_order": "antiferromagnetic"}, {"method": "revPBE+D3", "program": "our DFT code", "caution": "Some of these results are doubtful; see the notes after them.", "values": {"formation energy": -1.888}, "volume_above_measured_percent": 2.1, "magnetic_order": "antiferromagnetic", "vCPU_hours": 2.3, "longest_run": "Our DFT code, revPBE+D3 single point (72 atoms, 32 k-points, spin-polarised, light settings): 1.9 min on 16 vCPUs (Intel Xeon)", "notes_on_the_results": {"notes": ["D3's coefficients change steeply with this crystal's size, which may have given it a false cell, energy, modulus or magnetic order."]}}, {"method": "rVV10", "program": "VASP 6.6.1", "values": {"formation energy": -2.038}, "volume_above_measured_percent": 2.2, "magnetic_order": "antiferromagnetic"}, {"method": "vdW-DF-cx", "program": "VASP 6.6.1", "values": {"formation energy": -2.017}, "volume_above_measured_percent": 0.2, "magnetic_order": "antiferromagnetic"}, {"method": "vdW-DF2", "program": "VASP 6.6.1", "values": {"formation energy": -2.079}, "volume_above_measured_percent": 6.2, "magnetic_order": "antiferromagnetic"}, {"method": "vdW-DF3-opt2", "program": "VASP 6.6.1", "values": {"formation energy": -2.078}, "volume_above_measured_percent": 0.2, "magnetic_order": "antiferromagnetic"}], "meta-GGAs": [{"method": "LAK", "program": "VASP 6.6.1", "values": {"formation energy": -2.301}, "volume_above_measured_percent": 0.8, "magnetic_order": "antiferromagnetic"}, {"method": "revTPSS", "program": "VASP 6.6.1", "notes": ["In our tests this functional took one or more elements, which it isn't run on, to energies that seem too low by over 0.1 eV per atom. A compound could do the same."], "values": {"formation energy": -1.965}, "volume_above_measured_percent": 2.6, "magnetic_order": "antiferromagnetic"}, {"method": "r²SCAN", "program": "our DFT code", "values": {"formation energy": -2.232, "cohesive energy": 5.55}, "volume_above_measured_percent": 0.4, "magnetic_order": "antiferromagnetic", "vCPU_hours": 1.8, "longest_run": "Our DFT code, r²SCAN single point with band energies (36 atoms, 5×5×5 k-mesh, bands at 39 k-points, spin-polarised): 71 s on 16 vCPUs (Intel Xeon)"}, {"method": "r²SCAN", "program": "VASP 6.6.1", "values": {"formation energy": -2.236, "cohesive energy": 5.53}, "volume_above_measured_percent": 0.1, "magnetic_order": "antiferromagnetic"}, {"method": "r²SCAN", "program": "ABINIT 10.8.3", "notes": ["With this program's PAW files, the formation energies of some oxides, nitrides and fluorides lay 0.04 to 0.07 eV per atom from another program's in tests."], "values": {"formation energy": -2.204}, "volume_above_measured_percent": 0.6, "magnetic_order": "antiferromagnetic"}, {"method": "r²SCAN+D3", "program": "our DFT code", "caution": "Some of these results are doubtful; see the notes after them.", "values": {"formation energy": -2.248}, "volume_above_measured_percent": -0.9, "magnetic_order": "antiferromagnetic", "vCPU_hours": 1.5, "longest_run": "Our DFT code, r²SCAN+D3 single point (72 atoms, 32 k-points, spin-polarised, light settings): 39 s on 16 vCPUs (Intel Xeon)", "notes_on_the_results": {"notes": ["D3's coefficients change steeply with this crystal's size, which may have given it a false cell, energy, modulus or magnetic order."]}}, {"method": "r²SCAN+D4", "program": "our DFT code", "values": {"formation energy": -2.267}, "volume_above_measured_percent": -1.0, "magnetic_order": "antiferromagnetic", "vCPU_hours": 2.1, "longest_run": "Our DFT code, r²SCAN+D4 single point (72 atoms, 24 k-points, spin-polarised, light settings): 2.3 min on 16 vCPUs (Intel Xeon)"}, {"method": "r²SCAN+rVV10", "program": "our DFT code", "values": {"formation energy": -2.267, "cohesive energy": 5.65}, "volume_above_measured_percent": -1.4, "magnetic_order": "antiferromagnetic", "vCPU_hours": 1.9, "longest_run": "Our DFT code, r²SCAN+rVV10 single point (72 atoms, 32 k-points, spin-polarised, light settings): 93 s on 16 vCPUs (Intel Xeon)"}], "functionals with a Hubbard U": [{"method": "PBE+U", "program": "our DFT code", "is_fitted_to_such_measurements": true, "notes": ["The reference energies of O₂, F₂, Cl₂ and each metal with a U, and most values of U, were fitted to measured formation enthalpies, which may have included this crystal's."], "values": {"formation energy": -2.35}, "volume_above_measured_percent": 5.1, "magnetic_order": "antiferromagnetic", "vCPU_hours": 1.6, "longest_run": "Our DFT code, PBE+U single point (72 atoms, 24 k-points, spin-polarised, light settings): 51 s on 16 vCPUs (Intel Xeon)", "notes_on_the_results": {"notes": ["Its formation energy is from Fe's fitted energy, α-rhombohedral B (space group R-3m), black P (space group Cmce; measured enthalpies usually start from red P or else from white P, which lies higher) and O₂'s fitted energy."]}}, {"method": "r²SCAN+U", "program": "our DFT code", "is_fitted_to_such_measurements": true, "notes": ["The reference energies of O₂, F₂, Cl₂ and each metal with a U, and most values of U, were fitted to measured formation enthalpies, which may have included this crystal's."], "values": {"formation energy": -2.327}, "volume_above_measured_percent": 0.6, "magnetic_order": "antiferromagnetic", "vCPU_hours": 1.5, "longest_run": "Our DFT code, r²SCAN+U single point (72 atoms, 32 k-points, spin-polarised, light settings): 34 s on 16 vCPUs (AMD EPYC)", "notes_on_the_results": {"notes": ["Its formation energy is from Fe's fitted energy, α-rhombohedral B (space group R-3m), black P (space group Cmce; measured enthalpies usually start from red P or else from white P, which lies higher) and O₂'s fitted energy."]}}], "hybrid functionals": [{"method": "B3LYP", "program": "our DFT code", "values": {"formation energy": -2.262}, "volume_above_measured_percent": 4.4, "magnetic_order": "antiferromagnetic", "vCPU_hours": 11, "longest_run": "Our DFT code, B3LYP relaxation (36 atoms, 3×3×3 k-mesh, spin-polarised, 7 steps): 18 min on 16 vCPUs (Intel Xeon)"}, {"method": "HSE06", "program": "our DFT code", "values": {"formation energy": -2.226}, "volume_above_measured_percent": 1.8, "magnetic_order": "antiferromagnetic", "vCPU_hours": 8.7, "longest_run": "Our DFT code, HSE06 relaxation (36 atoms, 3×3×3 k-mesh, spin-polarised, 8 steps): 5.8 min on 16 vCPUs (Intel Xeon)"}, {"method": "HSE06+D3", "program": "our DFT code", "values": {"formation energy": -2.237}, "volume_above_measured_percent": -0.9, "magnetic_order": "antiferromagnetic", "vCPU_hours": 8.7, "longest_run": "Our DFT code, HSE06+D3 relaxation (36 atoms, 3×3×3 k-mesh, spin-polarised, 8 steps): 7.8 min on 16 vCPUs (Intel Xeon)"}, {"method": "HSEsol", "program": "our DFT code", "values": {"formation energy": -2.288}, "volume_above_measured_percent": -0.7, "magnetic_order": "antiferromagnetic", "vCPU_hours": 21, "longest_run": "Our DFT code, HSEsol relaxation (36 atoms, 3×3×3 k-mesh, spin-polarised, 8 steps): 31 min on 16 vCPUs (Intel Xeon)"}, {"method": "PBE0", "program": "our DFT code", "values": {"formation energy": -2.23}, "volume_above_measured_percent": 1.7, "magnetic_order": "antiferromagnetic", "vCPU_hours": 7.4, "longest_run": "Our DFT code, PBE0 relaxation (36 atoms, 3×3×3 k-mesh, spin-polarised, 7 steps): 4.4 min on 16 vCPUs (AMD EPYC)"}, {"method": "r²SCAN0", "program": "our DFT code", "values": {"formation energy": -2.416}, "volume_above_measured_percent": -0.8, "magnetic_order": "antiferromagnetic", "vCPU_hours": 8.6, "longest_run": "Our DFT code, r²SCAN0 relaxation (36 atoms, 3×3×3 k-mesh, spin-polarised, 6 steps): 6.1 min on 16 vCPUs (Intel Xeon)"}, {"method": "r²SCANh", "program": "our DFT code", "values": {"formation energy": -2.308}, "volume_above_measured_percent": -0.1, "magnetic_order": "antiferromagnetic", "vCPU_hours": 7.9, "longest_run": "Our DFT code, r²SCANh single point (36 atoms, 3×3×3 k-mesh, spin-polarised): 5.9 min on 16 vCPUs (Intel Xeon)"}]}, "without_a_value": [{"methods": ["SCAN in VASP"], "why": "Our set-up doesn't run it."}, {"methods": ["AM05 in VASP"], "why": "It ran, and gave no value of this that we count. Its report says: Elemental O couldn't be calculated in AM05, so there is no formation energy."}, {"methods": ["optB86b-vdW in VASP"], "why": "It ran, and gave no value of this that we count. Its report says: Elemental Fe couldn't be calculated in optB86b-vdW, so there is no formation energy."}, {"methods": ["r²SCAN-L in VASP"], "why": "Our set-up doesn't run it."}, {"methods": ["OFR2 in VASP"], "why": "Our set-up doesn't run it."}], "notes_on_the_results": {"notes_on_several_methods": [{"methods": ["BLYP", "PBE", "revPBE", "RPBE", "BEEF-vdW", "optB88-vdW", "PBE+D3", "rev-vdW-DF2", "revPBE+D3", "rVV10", "vdW-DF-cx", "vdW-DF2", "vdW-DF3-opt2", "LAK", "MS2", "revTPSS", "r²SCAN", "r²SCAN+D3", "r²SCAN+D4", "r²SCAN+rVV10", "B3LYP", "HSE06", "HSE06+D3", "HSEsol", "PBE0", "r²SCAN0", "r²SCANh"], "note": "Its formation energy is from ferromagnetic bcc Fe (space group Im-3m), α-rhombohedral B (space group R-3m), black P (space group Cmce; measured enthalpies usually start from red P or else from white P, which lies higher) and O₂ molecules."}]}}